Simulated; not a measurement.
{"title": "Selective deposition: binding and first reactions of AlMe₂(OiPr) [isopropoxodimethylaluminium] on bare Ru(0001)", "notation": "A star marks what is bound to the surface. Me is methyl and OiPr is isopropoxo.", "series": [{"series": "Selective deposition: AlMe₂(OiPr) [isopropoxodimethylaluminium] on each surface", "what_changes": "the surface"}, {"series": "Selective deposition: each precursor on bare Ru(0001)", "what_changes": "the precursor"}], "method": {"slab": "The slab was cut from the bulk crystal, with 4 atomic layers. The lowest 2 are held at the bulk's places. For this record DFT relaxed all but the 32 held atoms of the slab's 64 (Ru₆₄), in a periodic cell of 10.79 by 10.79 Å at 120° (1.01 nm²) that is 27.5 Å high.", "dft": "Plane-wave PAW DFT, with a cutoff of 540 eV (around which the plane waves fade out), a 3×3 mesh of k-points shifted from Γ by 0.5 and 0.5 of a step, Gaussian smearing of 0.2 eV and a dipole correction. Each gas is one molecule in a box, at the same cutoff. Structures were converged on r²SCAN+rVV10's own forces, to 0.03 eV/Å unless a doubt says otherwise, by our optimiser, in which a learned potential only chooses the next point. Each energy is then a single point with a search for lower electronic states, magnetic ones included. The values in optB88-vdW, rev-vdW-DF2 and RPBE are such single points on r²SCAN+rVV10's structures, and not those methods' own minima or saddles. RPBE has no dispersion term, so can put a state that dispersion binds, as it does a large adsorbed molecule, far too high.", "search_for_poses": "Poses of the whole molecule were proposed by the learned potential PET-MAD-S 1.6.0 and another learned potential, from 240 starts and by brief heating. DFT relaxed 9 of the lowest. The bound state is the lowest that stayed whole, of those and of the reactions' own starts, and a lower one may exist.", "search_for_reactions": "The sorts of reaction were chosen by rule, from the molecule's groups and the face's sites. Each was searched with the potential PET-MAD (PET-MAD-S 1.6, learned from r²SCAN without spin), with D3(BJ) added, from many docked starts at a few sites of each kind and from the lowest poses, by climbing from half-made bonds and by driving them. DFT followed the likeliest paths of the likeliest sorts, going by their tops and by how firmly their products are held. A product is its own path's, where one was joined, and a lower one may lie at another site. No barrier was searched for between the gas, the bound state and a path's own start. A lower path, or another reaction altogether, may exist.", "warnings": "The optimiser's points go through the program's interface for dynamics, which can warn of a trajectory's energy whenever the search jumps to an unrelated structure. A real change of electronic state at a given structure shows against its single point, and is then listed as a doubt.", "states": "All of these are r²SCAN+rVV10's, unless a key names another method. An atom's number is its place in the cell, and a bonded neighbour is any atom within about 1.3 times the sum of the covalent radii, which at a saddle can be a mere contact. Energies count from the surface before the step, with any arriving gas far away. An imaginary wavenumber is from DFT's curvature along a direction that the optimiser's model gave, so its size is a lower limit. Where a molecule has no bound empty level, its LUMO is a state of its box. A d band's centre is taken from 10 eV below the Fermi level to 5 eV above. The dipole is the whole cell's, and is positive where its positive end is on top. Positions are those of the molecule and the atoms that hold it, with the vacuum along +z."}, "known_errors": ["This method's transition states missed our check against measurements: r²SCAN+rVV10 put 18 of 19, mostly of small molecules on silicon and metals, lower against the gas than experiments do, and was off by 0.38 eV on average (76% of their mean size, or 3.7 decades in a rate at 250 °C), and rev-vdW-DF2 by 0.30 eV (59%). A second check judged r²SCAN+rVV10's mean errors by pass marks that we fixed beforehand. Its measurements are mostly of small molecules, and its desorptions mostly of weakly bound ones, near 200 K. The 55 free-energy barriers to desorption from metals were 22% off, mostly too high, which passes, but is no better than guessing one value for all (rev-vdW-DF2 was 30% off, mostly too low, and misses). Without Au and Ag r²SCAN+rVV10's error is 32%, which would miss. The 31 on bare oxides and graphite were 18% off, which passes (rev-vdW-DF2 was 29% off, and misses). The 20 prefactors of desorption were 1.5 decades off, mostly too high, which only just passes, but is no better than guessing one value for all. The 16 free-energy barriers to a first reaction on metals were 26% off, mostly too low, which misses (rev-vdW-DF2 was 26% off, mostly too low, and misses). The 14 free-energy barriers to a layer's decomposition on metals were 51% off, mostly too high, which misses, and is no better than guessing one value for all (rev-vdW-DF2 was 50% off, and misses). The worst was four times too high, in a perfect layer that left its fragments no free site, and 3 more layers gave no value. The 10 chances that a precursor reacts at a collision were 4.2 decades off, too high in 8, which misses, and is no better than guessing one value for all (rev-vdW-DF2 was 4.0 decades off, too high in 8, and misses). About half of those references are our estimates from the dose that saturates a face, whereas the calculation is for its best site. The 12 chances that H₂ or CH₄ reacts at a collision with a metal were 1.6 decades off, too high in 12, which passes (rev-vdW-DF2 was 1.0 decades off, too high in 10, and passes). The 43 full layers' densities were 27% off, which misses. On metals the outcome was right for 42 of 43 molecules that react on heating, and 18 of 27 that leave whole, which misses. Another 5 of its slowest cases hadn't ended. No rate was checked for a precursor of Mo, Ru or Hf, on a native oxide, or for any precursor on a layer.", "In r²SCAN+rVV10, 39 bound states moved by 0.02 eV on average (1% of the binding), and by 0.2 eV at most. The tops of 34 fastest reactions moved by 0.11 eV (11% of the barrier): four were lower by 0.1 to 0.5 eV, and three were higher, the worst by 0.8 and 1.2 eV. Once a slower reaction's top fell by 0.5 eV, which made it the fastest. Both searches share their potentials and their rules for sites, so they can miss the same path.", "Outside the rates, energies are electronic ones, extrapolated to no smearing, with no zero-point, thermal or entropy terms and no spin–orbit coupling. They hold for this slab and coverage, and the slab's size wasn't varied for this case.", "The face is one ideal slab, without steps, defects or impurities other than any that its description names, and it carries one such molecule in each cell.", "These are calculated steps on ideal slabs, and no forecast of whether or where a film grows, even where the methods agree. A rule that we built on such steps called 22 of 50 published cases of selective deposition rightly (44%), where always saying “no selectivity” gets 25."], "binding": {"value": {"quantity": "adsorption energy, which is negative where it binds. With its sign turned it's the barrier to desorption, if none lies in the way of adsorption", "eV": {"r²SCAN+rVV10": -2.57, "optB88-vdW": -1.97, "rev-vdW-DF2": -2.02, "RPBE": -0.12}, "agreement": "The slab's 3 methods with dispersion agree on the sign, and span 0.60 eV, or 23% of r²SCAN+rVV10's value. RPBE, without dispersion, has the same sign as r²SCAN+rVV10."}, "relaxed_poses_above_the_lowest_in_r²SCAN+rVV10_eV": "0.00 (it reacted), 0.01 (it reacted), 0.04 (it reacted), 0.07 (it reacted), 0.17 (it reacted), 0.21 (it reacted), 0.42, 0.48, 0.57. These are the relaxations' own energies, before any search for a lower magnetic state.", "held_by": "3 bonds between its Al and the face's Ru, 1 bond between its O and the face's Ru and 2 bonds between its C and the face's Ru", "shortest_distances_Å": {"its Al to the face's Ru": 2.53, "its O to the face's Ru": 2.18, "its C to the face's Ru": 2.53}, "its_most_stretched_bond": "Al–O, by 4%", "states": {"the surface alone": {"bonded_neighbours_Å": {"Ru54": "9 Ru at 2.57 to 2.70", "Ru55": "9 Ru at 2.57 to 2.70"}, "bader_charges_e": {"Ru54": -0.06, "Ru55": -0.06}, "work_function_eV": 5.15, "d_band_centres_from_the_fermi_level_eV": {"Ru54": -1.65, "Ru55": -1.65}, "dipole_e_Å": 0.02}, "the free molecule": {"bonded_neighbours_Å": {"Al65": "O77 1.70, C66 1.94, C70 1.95"}, "bader_charges_e": {"Al65": 2.4}, "homo_lumo_gap_eV": {"r²SCAN+rVV10": 5.97}}, "the bound molecule": {"bonded_neighbours_Å": {"Ru54": "C70 2.53, Al65 2.55, 9 Ru at 2.62 to 2.84", "Ru55": "Al65 2.53, C66 2.53, 9 Ru at 2.62 to 2.86", "Al65": "O77 1.76, C66 2.00, C70 2.00, Ru55 2.53, Ru54 2.55, Ru50 2.62"}, "bader_charges_e": {"Ru54": -0.17, "Ru55": -0.19, "Al65": 2.4, "sum over the atoms from the gas": 0.25}, "work_function_eV": 3.86, "dipole_e_Å": 0.72}}, "vibrations": {"method": "r²SCAN+rVV10, harmonic, with imaginary wavenumbers written as negative", "moving_atoms": "C5H13AlO", "zero_point_energy_less_the_reactants_eV": -0.04, "wavenumbers_per_cm": [3102, 3098, 3095, 3086, 3077, 3064, 3017, 3004, 3001, 2987, 2812, 2784, 2691, 1486, 1478, 1462, 1457, 1404, 1396, 1395, 1378, 1372, 1359, 1338, 1303, 1192, 1182, 1180, 1151, 1122, 993, 936, 911, 863, 672, 644, 594, 586, 569, 512, 485, 409, 361, 351, 306, 250, 241, 230, 221, 212, 190, 186, 177, 162, 127, 106, 90, 71, 50, 22]}, "positions_Å": "Ru50 10.70 3.07 12.34; Ru54 13.55 3.07 12.39; Ru55 12.14 5.54 12.38; Al65 12.15 3.94 14.34; C66 12.17 5.86 14.89; H67 11.31 5.96 15.55; H68 12.13 6.78 14.27; H69 13.10 5.96 15.46; C70 13.73 2.84 14.90; H71 14.53 2.37 14.30; H72 13.28 2.01 15.46; H73 14.26 3.52 15.57; C74 9.22 4.11 16.19; C75 9.41 2.94 15.25; C76 9.37 1.58 15.91; O77 10.63 3.07 14.52; H78 8.29 4.00 16.74; H79 9.18 5.05 15.63; H80 10.04 4.16 16.91; H81 8.58 2.98 14.50; H82 9.50 0.79 15.16; H83 10.18 1.50 16.65; H84 8.42 1.43 16.41"}, "reactions": [{"sort": "scission of its Al–Me bond", "equation": "AlMe₂(OiPr) → AlMe(OiPr)* + Me*", "reacting_bonds": {"where_the_path's_search_began": "with the molecule's Al brought to a Ru atom bonded to nine Ru, and its C to a Ru atom bonded to nine Ru", "bonds_to_break": ["Al65–C66"], "pairs_that_the_search_drew_together": ["Al65–Ru49", "C66–Ru53"]}, "outcome": "No barrier was found along this path. DFT followed it downhill to the reacted state. It starts 0.33 eV below the reactants apart, with the gas's nearest atom 4.1 Å from one of the surface's. The product has a lower form, which a learned potential found and DFT relaxed, and the way to it wasn't calculated. The reaction energy is that form's.", "values": [{"quantity": "reaction energy with all the products on the surface, from the reactants apart", "eV": {"r²SCAN+rVV10": -3.15, "optB88-vdW": -2.61, "rev-vdW-DF2": -2.71, "RPBE": -0.88}, "agreement": "The slab's 3 methods with dispersion agree on the sign, and span 0.54 eV, or 17% of r²SCAN+rVV10's value. RPBE, without dispersion, has the same sign as r²SCAN+rVV10."}], "states": [{"state": "the path's start", "is": "no minimum, but the point from which DFT's free relaxation began, as the potential's search placed it", "energy_eV": -0.33, "lengths_Å": {"Al65–C66": 1.95, "Al65–Ru49": 5.14, "C66–Ru53": 4.69}}, {"state": "the path's end", "is": "a minimum", "energy_eV": -2.96, "lengths_Å": {"Al65–C66": 2.85, "Al65–Ru49": 2.5, "C66–Ru53": 2.17}, "bonded_neighbours_Å": {"Ru49": "Al65 2.50, 9 Ru at 2.57 to 2.82", "Ru53": "C66 2.17, 9 Ru at 2.61 to 2.82, Al65 2.65", "Al65": "O77 1.80, C70 1.95, Ru49 2.50, Ru53 2.65, Ru54 2.80", "C66": "H69 1.10, H67 1.10, H68 1.16, Ru53 2.17, Ru57 2.37"}, "bader_charges_e": {"Ru49": -0.58, "Ru53": -0.17, "Al65": 2.22, "C66": -0.35, "sum over the atoms from the gas": 0.36}, "work_function_eV": 4.23, "dipole_e_Å": 0.52, "other_bonds_since_the_reactants": "Ru53–Al65, Ru54–Al65, Ru54–O77, Ru57–C66 and Ru57–H68 formed"}, {"state": "the settled product", "bonded_neighbours_Å": {"Ru49": "9 Ru at 2.58 to 2.76, Al65 2.61", "Ru53": "C66 2.29, 9 Ru at 2.56 to 2.75", "Al65": "O77 1.80, C70 1.95, Ru50 2.59, Ru49 2.61, Ru54 2.79", "C66": "H67 1.11, H69 1.11, H68 1.12, Ru53 2.29, Ru56 2.29, Ru57 2.29"}, "bader_charges_e": {"Ru49": -0.45, "Ru53": 0.1, "Al65": 2.16, "C66": -0.43}, "work_function_eV": 4.18, "dipole_e_Å": 0.55}], "positions_Å": {"the settled product": "Ru49 1.33 0.75 12.32; Ru50 -0.04 3.13 12.31; Ru53 4.07 0.75 12.32; Ru54 2.71 3.14 12.33; Ru56 5.40 -1.54 12.33; Ru57 6.72 0.77 12.33; Al65 1.13 2.25 14.45; C66 5.39 0.00 14.03; H67 4.50 0.51 14.46; H68 6.28 0.52 14.45; H69 5.40 -1.03 14.46; C70 0.39 1.81 16.20; H71 1.15 1.40 16.87; H72 -0.40 1.06 16.10; H73 -0.04 2.69 16.68; C74 4.75 3.45 15.70; C75 3.43 4.06 15.27; C76 2.59 4.56 16.43; O77 2.71 3.11 14.49; H78 5.36 4.19 16.23; H79 5.32 3.12 14.82; H80 4.58 2.59 16.35; H81 3.64 4.93 14.61; H82 1.65 4.99 16.05; H83 2.35 3.75 17.12; H84 3.12 5.34 16.97"}}, {"sort": "scission of one of its C–H bonds", "equation": "AlMe₂(OiPr) → C₅H₁₂AlO* + H*, by C–H scission", "reacting_bonds": {"where_the_product's_search_began": "at a C bonded to one Al and three H, with the molecule's H brought to a Ru atom bonded to nine Ru, and its C to a Ru atom bonded to nine Ru", "bonds_to_break": ["C66–H67"], "pairs_that_the_search_drew_together": ["H67–Ru55", "C66–Ru51"]}, "outcome": "No path for this step was found, so the barrier is unknown. The search ended thus: “It reacted in another way first.” The product is the lowest that a separate search with the potential found, relaxed by DFT.", "doubts": ["Some of these results are doubtful; see the notes after them."], "values": [{"quantity": "reaction energy with all the products on the surface, from the reactants apart", "eV": {"r²SCAN+rVV10": -3.48, "optB88-vdW": -2.81, "rev-vdW-DF2": -2.98, "RPBE": -1.06}, "agreement": "The slab's 3 methods with dispersion agree on the sign, and span 0.67 eV, or 19% of r²SCAN+rVV10's value. RPBE, without dispersion, has the same sign as r²SCAN+rVV10."}], "states": [{"state": "the surface after the step", "is": "a minimum", "energy_eV": -3.48, "lengths_Å": {"C66–H67": 2.76, "H67–Ru55": 1.94, "C66–Ru51": 2.08}, "bonded_neighbours_Å": {"Ru51": "C66 2.08, Al65 2.53, 9 Ru at 2.63 to 2.76", "Ru55": "H67 1.94, 9 Ru at 2.57 to 2.76", "C66": "H69 1.10, H68 1.19, Ru51 2.08, Ru50 2.10, Ru62 2.19", "H67": "Ru50 1.86, Ru54 1.87, Ru55 1.94"}, "bader_charges_e": {"Ru51": -0.28, "Ru55": 0.02, "C66": -0.58, "H67": -0.27, "sum over the atoms from the gas": -0.08}, "work_function_eV": 4.28, "dipole_e_Å": 0.5, "other_bonds_since_the_reactants": "Ru50–C66, Ru50–H67, Ru51–Al65, Ru52–Al65, Ru54–H67, Ru62–C66, Ru62–H68, Ru63–Al65 and 1 more formed, and Al65–C66 parted"}], "notes_on_the_results": {"doubts": ["By the surface after the step, Ru50–C66, Ru51–Al65, Ru52–Al65, Ru62–C66 and Ru63–Al65 formed, and Al65–C66 parted too. The energies include that."]}}], "other_sorts_that_were_searched": [{"sort": "scission of its Al–OiPr bond", "equation": "AlMe₂(OiPr) → AlMe₂* + OiPr*", "outcome": "The potential ranked it behind those above, so DFT didn't follow it."}], "rates": {"about": "Rates are by transition-state theory, from each named method's energies on r²SCAN+rVV10's structures, with a value for each temperature. The spread is the range of the methods' logarithms. rev-vdW-DF2 and optB88-vdW are close kin, so their agreement shows little. Gases are ideal, with their translation, rigid rotation, symmetry number and spin. Calculated vibrations are r²SCAN+rVV10's harmonic ones, of the whole molecule and of the surface's light atoms that it engages. A small imaginary one counts as real, and any under 50 cm⁻¹ is raised to that. Estimated vibrations come from a rule of ours, which turns a gas's rigid motions into soft vibrations and is fitted to calculated ones, so their prefactors are only typical ones. On 919 calculated states, most of them outside that fit, it misses the free energy's thermal part by 12% on average (about 13-fold in a rate at 280 °C), and by far more with bulky ligands, so it's shifted to match a like calculated state where there is one. Every site is taken to cover 0.2 nm², to match the calculated one, to ignore its neighbours and to trap each molecule that strikes it while it's empty. Desorption follows from that by detailed balance. “At once” marks a constant over kT/h, about 10¹³ s⁻¹, where this theory fails and no spread is given. A reaction's rate is how fast an unreacted site is converted for good, if that were its only reaction. A product can fall back until its by-product leaves, or until a further step uses it up, which is assumed to take a second. Only the time that a site spends unreacted is counted, so a rate can exceed that step's. A reaction with no barrier, whose product lies below the bound molecule, is taken straight from the gas, with no wait as that molecule, so its rate is an upper limit. An H atom that splits off an arriving molecule on a metal is assumed not to return. The rate includes the wait for a molecule, so it can't exceed the collisions, and methods that all reach that limit may still differ on the barrier. Tunnelling, other conformers and a weakly bound molecule's free gliding are left out, so the spread isn't the whole error. These are single steps on an ideal face, and not rates of growth.", "celsius": [150, 250, 350, 450], "gas_pressure_Pa": 10, "log10_collisions_with_a_site_per_second": [4.4, 4.3, 4.3, 4.3], "the_whole_molecule": {"vibrations": "calculated", "entropy_of_adsorption_J_per_mol_K_at_250_C_and_1_bar": -227, "desorption": {"log10_prefactor_per_second_at_250_C": 20.0, "arrhenius_activation_energy_eV_at_250_C": {"r²SCAN+rVV10": 2.56, "rev-vdW-DF2": 2.0, "optB88-vdW": 1.96}, "log10_rate_constant_per_second": {"r²SCAN+rVV10": [-10.5, -4.7, -0.7, 2.1], "rev-vdW-DF2": [-3.9, 0.7, 3.7, 5.9], "optB88-vdW": [-3.4, 1.1, 4.1, 6.3], "spread": [7.1, 5.8, 4.8, 4.2]}}, "log10_share_of_sites_taken_if_it_did_not_react": {"r²SCAN+rVV10": [0.0, 0.0, 0.0, 0.0], "rev-vdW-DF2": [0.0, 0.0, -0.1, -1.7], "optB88-vdW": [0.0, 0.0, -0.2, -2.0], "spread": [0.0, 0.0, 0.2, 2.0]}}, "reactions": [{"equation": "AlMe₂(OiPr) → AlMe(OiPr)* + Me*", "note": "No barrier was found on the path to its product, so its rate is an upper limit.", "vibrations": "calculated", "log10_chance_that_a_colliding_molecule_reacts_before_it_leaves": {"r²SCAN+rVV10": [0.0, 0.0, 0.0, 0.0], "rev-vdW-DF2": [0.0, 0.0, 0.0, -0.8], "optB88-vdW": [0.0, 0.0, 0.0, -1.4], "spread": [0.0, 0.0, 0.0, 1.4]}, "log10_rate_per_site_per_second_if_it_were_the_only_reaction": {"r²SCAN+rVV10": [4.4, 4.3, 4.3, 4.3], "rev-vdW-DF2": [4.4, 4.3, 4.3, 3.5], "optB88-vdW": [4.4, 4.3, 4.3, 2.8], "spread": [0.0, 0.0, 0.0, 1.5]}}, {"equation": "AlMe₂(OiPr) → C₅H₁₂AlO* + H*, by C–H scission", "note": "No path was found, so it has no rate."}]}, "run_times": ["placing of the adsorbate's starts, by geometry alone: 5 s on 4 vCPUs (Intel Xeon).", "relaxations with a learned potential, and not DFT (84 atoms): 48 s on one shared H100.", "search for poses with the learned potential PET-MAD-S 1.6.0 and D3 (84 atoms): 921 s on 16 vCPUs (AMD EPYC).", "r²SCAN+rVV10 relaxation, with the learned potential PET-MAD choosing the steps, 13 runs (64 to 84 atoms): 103 to 1,382 s each on 16 vCPUs (AMD EPYC, Intel Xeon).", "r²SCAN+rVV10 single point, with a search for lower electronic states, 9 runs (64 to 84 atoms): 690 to 2,844 s each on 16 vCPUs (AMD EPYC, Intel Xeon).", "r²SCAN+rVV10 relaxation of a molecule in the DFT code, with the learned potential PET-MAD choosing the steps (20 atoms): 69 s on 8 vCPUs (Intel Xeon).", "r²SCAN+rVV10 single point of a molecule in the DFT code, with a search for lower electronic states (20 atoms): 40 s on 8 vCPUs (AMD EPYC).", "search for the step's paths with the learned potential PET-MAD and D3(BJ), 3 runs (84 atoms): 1,884 to 2,316 s each on 32 vCPUs (AMD EPYC).", "r²SCAN+rVV10 search for saddles and their ends in the DFT code, with the learned potential PET-MAD choosing the steps, 2 runs (84 atoms): 2,118 to 5,668 s each on 32 vCPUs (AMD EPYC, Intel Xeon).", "anneals by molecular dynamics, and relaxations with a learned potential, and not DFT, 2 runs (84 atoms): 20 to 27 s each on one shared H100.", "rev-vdW-DF2 single point, with a search for lower electronic states, 5 runs (64 to 84 atoms): 224 to 1,091 s each on 16 vCPUs (AMD EPYC, Intel Xeon).", "optB88-vdW single point, with a search for lower electronic states, 5 runs (64 to 84 atoms): 247 to 1,226 s each on 16 vCPUs (AMD EPYC, Intel Xeon).", "RPBE single point, with a search for lower electronic states, 5 runs (64 to 84 atoms): 226 to 1,040 s each on 16 vCPUs (AMD EPYC, Intel Xeon).", "rev-vdW-DF2 single point of a molecule in the DFT code, with a search for lower electronic states (20 atoms): 150 s on 8 vCPUs (Intel Xeon).", "optB88-vdW single point of a molecule in the DFT code, with a search for lower electronic states (20 atoms): 40 s on 8 vCPUs (AMD EPYC).", "RPBE single point of a molecule in the DFT code, with a search for lower electronic states (20 atoms): 20 s on 8 vCPUs (Intel Xeon).", "search for the lowest product with the learned potential PET-MAD and D3(BJ) (84 atoms): 332 s on 16 vCPUs (Intel Xeon).", "r²SCAN+rVV10 search near a path's top in the DFT code, with the learned potential PET-MAD choosing the steps, 2 runs (84 atoms): 1,581 to 4,368 s each on 16 vCPUs (Intel Xeon).", "r²SCAN+rVV10 force constants by finite differences in the DFT code, 8 runs (84 atoms): 1,245 to 4,222 s each on 16 vCPUs (AMD EPYC, Intel Xeon).", "r²SCAN+rVV10 force constants by finite differences in the DFT code (20 atoms): 1,429 s on 8 vCPUs (Intel Xeon)."]}